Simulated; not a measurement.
{"formula": "CsAgNpS3", "space_group": "Cmcm", "property": "orbital make-up of the electronic states", "method": {"name": "r²SCAN+rVV10, with Löwdin's projections of the states", "program": "our DFT code", "known_error": "In our tests on 61 crystals, our DFT code and VASP agreed within 0.05 eV on a centre and 1 point on a share nine times in ten, but another choice of orbitals often changes a share by 10 to 60% of itself, and typically moves a centre by 0.1 eV, or by 0.3 for an early metal's d and 0.7 for a metal's p."}, "notes": ["Our DFT code projects the states on free atoms' orbitals, made orthogonal by Löwdin's method, and our own script averages over energy, so counts and shares are approximate.", "A shell's centre is the mean energy of the middle 80% of its filled states, over all its element's atoms, and its marks are the means around their 10% and 90% points. Its count includes its share of the bonds, so a formally empty shell has one too.", "Energies are from the valence-band top, and states are counted down to −12 eV, or −17 for Cs 5p, Np 6d and S 3p. A shell may have gaps between its marks, so its centre is a mean and needn't be a level. Weight in a distant band can pull a mark far out, and the centre too.", "In reality the 5f states of Np are much changed by spin–orbit coupling and by correlation, which are left out, so their figures are only a rough guide.", "The shares of the highest filled and the lowest empty state are means over any states that are degenerate with them. Those within 0.3 eV can differ, since a flatter band nearby can outweigh that state.", "The rest of the states lies in shells that aren't named, such as most elements' outer s, or in no orbital, as between the atoms. Most metals' empty p shells aren't projected on, so their neighbours' counts and shares take in part of that weight.", "The empty d shell of Cs isn't projected on, so the other atoms' shares take in part of that weight.", "The d shell of Np is wide enough to take in part of the neighbours' states, so its weight in the filled states can be too high.", "These states are calculated without spin–orbit coupling, which would split Cs 5p.", "The remaining notes are on the crystal's structure and ground state.", "A partly filled 5f shell has several states in r²SCAN, and a calculation can end in one that is up to 0.1 eV per atom above the lowest, with another gap and another ranking of the magnetic orders.", "The ground state's moments on neptunium are the spins alone, without the orbital moments that spin–orbit coupling brings. The real moments on neptunium, and their order, may be quite different, or they may vanish.", "r²SCAN puts the filled 5f levels of neptunium too high and the empty ones too low, so the real gap may be much wider than r²SCAN's.", "r²SCAN+rVV10 can choose the wrong magnetic order, or give one to a crystal that really has none."], "caution": "The crystal's structure or ground state is in some doubt; see the notes after the results.", "structure": {"cell": {"a": 4.102, "b": 15.105, "c": 10.474}, "sites": [["Cs", "4c", 0, 0.2589, 0.25], ["Ag", "4c", 0, 0.5447, 0.25], ["Np", "4a", 0, 0, 0], ["S", "4c", 0, 0.9456, 0.25], ["S", "8f", 0, 0.383, 0.5382]], "relaxed_in": "r²SCAN+rVV10", "starting_structure": "a measured one from the Crystallography Open Database"}, "values": {"filled_shells": {"Cs 5p": {"electrons_per_atom": 6.0, "centre_eV": -8.02, "lower_mark_eV": -8.4, "upper_mark_eV": -7.6}, "Ag 4d": {"electrons_per_atom": 9.7, "centre_eV": -3.87, "lower_mark_eV": -4.7, "upper_mark_eV": -1.5}, "Np 6d": {"electrons_per_atom": 2.4, "centre_eV": null, "lower_mark_eV": null, "upper_mark_eV": -1.5}, "Np 5f": {"electrons_per_atom": 4.0, "centre_eV": -0.79, "lower_mark_eV": -1.9, "upper_mark_eV": -0.2}, "S 3p": {"electrons_per_atom": 4.7, "centre_eV": -2.31, "lower_mark_eV": -4.4, "upper_mark_eV": -0.7}}, "shares_within_0.3_eV_of_the_valence_band_top_percent": {"Np 5f": 59, "S 3p": 32, "Ag 4d": 6, "Np 6d": 1, "the rest": 3}, "shares_within_0.3_eV_of_the_conduction_band_bottom_percent": {"Np 5f": 84, "S 3p": 8, "Np 6d": 3, "Ag 4d": 1, "the rest": 3}, "shares_of_the_highest_filled_state_percent": {"Np 5f": 51, "S 3p": 39, "Ag 4d": 9, "the rest": 2}, "shares_of_the_lowest_empty_state_percent": {"Np 5f": 86, "S 3p": 8, "Ag 4d": 2, "Np 6d": 2, "the rest": 2}, "other_spins_edge_below_the_valence_band_top_eV": 0.36, "other_spins_edge_above_the_conduction_band_bottom_eV": 0.82, "top_and_bottom_have_opposite_spins": false}, "ground_state": {"method": "r²SCAN+rVV10", "program": "our DFT code", "energy_above_hull_meV_per_atom": 0, "magnetic_order": "ferromagnetic", "kind_of_order_is_decided_in_this_method": false}, "notes_on_the_results": {"notes": ["Part of Np 6d lies far down, among the s bands, which pull its lower mark down to −12.2 eV, and can pull its centre too, which comes out at −4.24 eV, so neither is given as a value.", "The highest energy at which Cs 5p holds most of the states is −7.67 eV, and the next band begins 2.60 eV above that.", "The remaining notes are on the crystal's structure and ground state.", "The magnetic order is undecided, since the lowest states are too close to rank with confidence."]}, "run_times": {"this_property": ["Our DFT code, r²SCAN+rVV10 single point with density of states (12 atoms, 192 k-points, 1,176-point k-mesh for the density of states, spin-polarised): 5.0 min on 16 vCPUs (AMD EPYC)."]}}